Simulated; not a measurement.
{"title": "The residual resistivity of amorphous TiSi", "composition, at.%": {"Ti": 50.0, "Si": 50.0}, "the perfect crystal": "TiSi (FeB type), Pnma (62)", "series": ["The residual resistivity of amorphous Ti–Si", "The residual resistivity of TiSi (FeB type) as it loses its order", "The residual resistivity of amorphous silicides"], "method": "The Kubo–Greenwood formula, summed by our own script on the levels and velocities of plane-wave PAW DFT in VASP 6.6.1, in r²SCAN, PBEsol and LDA, all on structures that PBEsol relaxed at 400 eV on 2×2×2 k-points. Each method has one self-consistent run on each cell, on 8 other inequivalent k-points, at 400 eV, with a Gaussian smearing of 0.1 eV and the PBE PAW datasets Si and Ti_pv. The runs have no spin, and no moments were tried. A periodic cell conducts perfectly by itself, so each one's conductivity, as a mean over directions, was summed with an added scattering rate η of 0.1 to 0.5 eV (a Lorentzian's half width), and fitted to 1/(ρ + aη) + cη. The result is the cells' mean ρ, and the extrapolation is our own. The atoms are at rest, so it leaves out phonons, as well as grain boundaries, surfaces, spin–orbit coupling and localisation beyond the cell.", "structures found by": "Three glasses of 140 atoms in a cube were quenched on the learned potential PET-MAD-XS, which has no spin, with every mass set to 40 u. Each random packing was held at 3200 K for 4 ps, cooled to 960 K at a fixed volume, in 20 ps, and then further at zero pressure. The learned potential PET-MAD relaxed its atoms, and PBEsol then relaxed those and its volume. That is a far faster quench than any real one, and a deposited film may be less dense, differently ordered, partly crystalline or of several phases.", "our tests": "We haven't tested the size of the glass's cell, or the speed of its quench.", "lab check": "This method missed its lab check on glasses. r²SCAN (or PBEsol, for one with moments) was off by a factor of 1.5 on average, where our limit for passing is 1.35, against the measured resistivities of 14 amorphous alloys of transition metals with Si, Al or N. It was too low for 12 of them, and sevenfold too low for the richest in Si. It also put two of Ti with Si in the wrong order, among three pairs that differ only in composition. All were of two elements, only one had N, and none had Cu, Ru, Rh, Ir, B, C, O or two transition metals.", "results": {"r²SCAN": {"the residual resistivity, in µΩ·cm": 203, "the same from each cell alone, µΩ·cm": [200, 202, 208], "the same from η of 0.2 to 0.6 eV, µΩ·cm": 201, "states at the Fermi level, per eV and atom": 0.58, "the perfect crystal's states there": 0.24, "energy over the perfect crystal, eV per atom": 0.287}, "PBEsol": {"the residual resistivity, in µΩ·cm": 197, "the same from each cell alone, µΩ·cm": [194, 196, 202], "the same from η of 0.2 to 0.6 eV, µΩ·cm": 196, "states at the Fermi level, per eV and atom": 0.65, "the perfect crystal's states there": 0.27, "energy over the perfect crystal, eV per atom": 0.269}, "LDA": {"the residual resistivity, in µΩ·cm": 197, "the same from each cell alone, µΩ·cm": [194, 196, 202], "the same from η of 0.2 to 0.6 eV, µΩ·cm": 195, "states at the Fermi level, per eV and atom": 0.66, "the perfect crystal's states there": 0.28, "energy over the perfect crystal, eV per atom": 0.274}}, "the methods' range, as % of their mean": 3, "each element's rough share of the states at the Fermi level within the atoms' spheres, in r²SCAN, %": {"Ti": 92, "Si": 8}, "the relaxed cells, in PBEsol": {"density, g/cm³": 4.23, "the perfect crystal's density, g/cm³": 4.34, "swelling over the perfect crystal with as many atoms, % by volume (unsure by 0.5 points or more)": 2.7, "shortest and typical distance from an atom of the first element to the nearest of the second, Å": {"Si–Si": [2.27, 2.43], "Si–Ti": [2.36, 2.51], "Ti–Ti": [2.56, 2.84]}}, "the first cell": {"vectors, Å": [[12.796, 0.0, 0.0], [0.0, 12.796, 0.0], [0.0, 0.0, 12.796]], "atoms, Å": [["Si", 3.76, 2.28, 2.28], ["Si", 2.13, 12.18, 8.55], ["Si", 11.67, 10.7, 5.23], ["Si", 8.68, 11.63, 10.51], ["Si", 8.26, 8.13, 1.4], ["Si", 11.16, 2.54, 2.94], ["Si", 11.57, 1.56, 7.24], ["Si", 10.25, 4.4, 11.13], ["Si", 9.72, 2.05, 12.1], ["Si", 4.45, 10.23, 11.78], ["Si", 0.77, 1.46, 5.55], ["Si", 1.1, 4.91, 12.14], ["Si", 2.25, 10.54, 6.51], ["Si", 9.64, 8.89, 3.31], ["Si", 3.27, 11.72, 0.63], ["Si", 7.16, 7.33, 11.1], ["Si", 6.69, 10.61, 4.26], ["Si", 0.21, 8.51, 12.04], ["Si", 5.02, 8.75, 4.36], ["Si", 4.01, 3.26, 8.66], ["Si", 11.53, 6.2, 1.3], ["Si", 2.77, 5.8, 6.57], ["Si", 9.86, 9.79, 9.48], ["Si", 3.47, 8.18, 8.9], ["Si", 0.46, 8.88, 1.73], ["Si", 2.37, 9.41, 10.79], ["Si", 10.01, 6.16, 7.16], ["Si", 1.82, 10.65, 2.29], ["Si", 8.97, 3.88, 3.13], ["Si", 10.61, 1.94, 9.59], ["Si", 10.38, 8.11, 11.06], ["Si", 4.25, 3.85, 4.05], ["Si", 8.12, 0.04, 7.85], ["Si", 5.57, 6.37, 6.35], ["Si", 6.29, 9.46, 10.51], ["Si", 5.9, 9.79, 6.65], ["Si", 7.54, 0.11, 3.03], ["Si", 9.8, 12.69, 2.4], ["Si", 4.15, 1.02, 12.03], ["Si", 9.16, 10.54, 6.76], ["Si", 4.0, 7.81, 2.25], ["Si", 11.54, 10.04, 7.67], ["Si", 2.28, 4.56, 2.77], ["Si", 0.45, 12.59, 2.31], ["Si", 6.38, 10.88, 0.33], ["Si", 2.14, 1.89, 11.13], ["Si", 1.38, 6.57, 4.44], ["Si", 7.55, 4.91, 1.43], ["Si", 12.71, 11.51, 9.89], ["Si", 5.95, 12.63, 8.56], ["Si", 6.45, 7.14, 2.89], ["Si", 8.54, 3.65, 9.29], ["Si", 10.76, 5.79, 4.82], ["Si", 6.84, 1.53, 12.18], ["Si", 6.99, 2.79, 5.85], ["Si", 8.76, 8.13, 7.86], ["Si", 0.47, 3.51, 7.46], ["Si", 0.22, 5.69, 9.11], ["Si", 6.61, 5.12, 9.74], ["Si", 3.58, 6.6, 0.16], ["Si", 9.87, 0.02, 6.14], ["Si", 5.3, 12.76, 3.75], ["Si", 5.84, 3.17, 0.78], ["Si", 4.15, 0.01, 7.01], ["Si", 0.18, 3.28, 1.13], ["Si", 10.46, 11.11, 0.4], ["Si", 0.36, 0.41, 11.72], ["Si", 9.07, 4.15, 5.54], ["Si", 3.58, 5.19, 10.97], ["Si", 1.4, 7.32, 7.87], ["Ti", 9.16, 6.36, 12.64], ["Ti", 2.4, 8.92, 3.92], ["Ti", 8.25, 10.57, 1.95], ["Ti", 3.64, 8.32, 6.47], ["Ti", 4.53, 7.69, 10.95], ["Ti", 12.54, 4.81, 3.23], ["Ti", 11.58, 10.65, 2.71], ["Ti", 5.14, 3.13, 10.9], ["Ti", 7.83, 3.83, 11.79], ["Ti", 4.41, 5.73, 8.64], ["Ti", 6.19, 2.37, 3.36], ["Ti", 1.23, 11.86, 4.63], ["Ti", 9.1, 2.2, 7.31], ["Ti", 7.43, 8.01, 5.37], ["Ti", 10.81, 12.75, 11.17], ["Ti", 4.73, 3.93, 6.39], ["Ti", 1.96, 1.13, 0.73], ["Ti", 6.36, 2.44, 8.3], ["Ti", 3.88, 0.91, 9.49], ["Ti", 8.49, 9.6, 12.02], ["Ti", 8.41, 12.54, 0.07], ["Ti", 2.39, 1.81, 7.42], ["Ti", 1.28, 9.7, 8.64], ["Ti", 5.78, 5.46, 12.26], ["Ti", 8.33, 2.07, 1.51], ["Ti", 11.93, 6.23, 11.43], ["Ti", 10.36, 3.98, 0.88], ["Ti", 10.39, 8.37, 5.73], ["Ti", 5.88, 8.28, 0.46], ["Ti", 12.36, 2.85, 11.5], ["Ti", 8.99, 1.7, 4.41], ["Ti", 6.22, 7.78, 8.49], ["Ti", 4.71, 10.4, 2.31], ["Ti", 6.78, 5.02, 4.31], ["Ti", 9.15, 11.22, 4.36], ["Ti", 12.02, 7.65, 3.54], ["Ti", 3.57, 1.51, 4.98], ["Ti", 9.05, 6.17, 9.73], ["Ti", 0.11, 12.1, 7.06], ["Ti", 12.62, 5.87, 6.42], ["Ti", 1.12, 2.13, 3.18], ["Ti", 11.49, 0.94, 0.88], ["Ti", 3.94, 6.32, 4.34], ["Ti", 0.38, 1.31, 9.27], ["Ti", 5.95, 12.2, 11.02], ["Ti", 1.39, 6.56, 1.49], ["Ti", 10.45, 12.29, 8.58], ["Ti", 7.57, 5.1, 7.32], ["Ti", 9.4, 6.36, 2.8], ["Ti", 6.79, 0.08, 5.78], ["Ti", 11.06, 4.27, 8.59], ["Ti", 11.6, 0.34, 4.27], ["Ti", 0.37, 8.79, 6.05], ["Ti", 7.47, 10.51, 8.6], ["Ti", 0.29, 10.98, 0.1], ["Ti", 3.07, 3.63, 0.16], ["Ti", 10.82, 8.61, 0.8], ["Ti", 1.83, 3.91, 5.27], ["Ti", 5.6, 0.37, 1.27], ["Ti", 11.5, 7.67, 8.65], ["Ti", 2.71, 9.05, 0.44], ["Ti", 1.82, 3.88, 9.74], ["Ti", 2.48, 11.93, 11.05], ["Ti", 1.77, 7.02, 10.62], ["Ti", 3.02, 12.7, 2.95], ["Ti", 4.22, 11.08, 5.14], ["Ti", 4.34, 10.55, 8.69], ["Ti", 4.81, 5.26, 2.01], ["Ti", 11.54, 3.3, 5.38], ["Ti", 8.16, 1.22, 10.1]]}, "run_times": ["melting and quenching, on the learned potential PET-MAD-XS, 3 runs (140 atoms): 807 to 2,194 s each on 4 vCPUs (AMD EPYC, Intel Xeon).", "relaxations with the learned potential PET-MAD, and not DFT, 4 runs (140 to 192 atoms): 39 to 52 s each on 4 vCPUs (AMD EPYC).", "PBEsol relaxation, in VASP, 4 runs (140 to 192 atoms): 1,471 to 2,115 s each on 32 vCPUs (AMD EPYC, Intel Xeon).", "r²SCAN single point with optical matrix elements, in VASP, 6 runs (140 to 192 atoms): 1,340 to 2,743 s each on 32 vCPUs (AMD EPYC).", "PBEsol single point with optical matrix elements, in VASP, 6 runs (140 to 192 atoms): 774 to 1,934 s each on 32 vCPUs (AMD EPYC, Intel Xeon).", "LDA single point with optical matrix elements, in VASP, 6 runs (140 to 192 atoms): 826 to 2,069 s each on 32 vCPUs (AMD EPYC, Intel Xeon)."]}